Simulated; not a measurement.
{"formula": "CaAl12Si4O27", "space_group": "P-3", "property": "dielectric response", "method": {"name": "r²SCAN perturbation theory, at 0 K", "program": "dft", "known_error": "In our tests against measurements, in r²SCAN, electronic permittivities of main-group and closed-shell compounds were typically 4% too high (65 crystals), and static ones under 20 were 4% off (85, mostly measured at room temperature)."}, "notes": ["The indices and the reflectance, at normal incidence, hold well below the gap and above the vibrations, and the polarisability is by Clausius and Mossotti's relation.", "Tensors have x along a and y in the plane of a and b, and a Born tensor is that of the atom at its site's listed position, with a row for each direction of the field. An element's sites are numbered in the structure's order.", "The listed frequencies are harmonic, at Γ and transverse, with each degenerate set given once. Stability away from Γ wasn't calculated.", "The remaining notes are on the crystal's structure and ground state.", "The measured crystal that matches it was made under high pressure, and may be only metastable at normal pressure.", "The gap in r²SCAN is typically 20 to 30% too narrow, by our tests."], "values": {"static_permittivity": 11.5, "electronic_permittivity": 3.06, "ionic_permittivity": 8.44, "refractive_index": 1.75, "principal_refractive_indices": [1.749, 1.749, 1.749], "birefringence": 0.0, "reflectance_below_the_gap": 0.074, "electronic_polarisability_Å3_per_formula_unit": 37.9, "static_permittivity_tensor": [[11.1, 0, 0], [0, 11.1, 0], [0, 0, 12.3]], "electronic_permittivity_tensor": [[3.06, 0, 0], [0, 3.06, 0], [0, 0, 3.06]], "born_charges_e": [{"site": "Ca", "mean": 2.58, "tensor": [[2.47, -0.02, 0], [0.02, 2.47, 0], [0, 0, 2.81]]}, {"site": "Al1", "mean": 3.1, "tensor": [[3.03, 0.01, -0.13], [0.04, 3.15, -0.01], [0.05, -0.06, 3.11]]}, {"site": "Al2", "mean": 2.91, "tensor": [[3.1, 0.22, 0], [0.2, 2.82, 0.15], [-0.05, 0.13, 2.8]]}, {"site": "Si1", "mean": 3.58, "tensor": [[3.61, -0.05, 0], [0.05, 3.61, 0], [0, 0, 3.53]]}, {"site": "Si2", "mean": 3.37, "tensor": [[3.33, 0.11, 0], [-0.11, 3.33, 0], [0, 0, 3.46]]}, {"site": "O1", "mean": -2.23, "tensor": [[-2.18, 0.04, 0], [-0.04, -2.18, 0], [0, 0, -2.33]]}, {"site": "O2", "mean": -1.99, "tensor": [[-1.76, 0.01, 0], [-0.01, -1.76, 0], [0, 0, -2.46]]}, {"site": "O3", "mean": -1.95, "tensor": [[-1.97, 0.02, 0.09], [-0.02, -1.95, -0.26], [0.11, -0.27, -1.92]]}, {"site": "O4", "mean": -1.91, "tensor": [[-1.98, -0.16, -0.02], [-0.14, -1.96, 0.4], [-0.04, 0.47, -1.8]]}, {"site": "O5", "mean": -1.98, "tensor": [[-2.04, -0.18, -0.03], [-0.18, -1.92, 0.14], [0.02, 0.15, -1.98]]}, {"site": "O6", "mean": -1.88, "tensor": [[-2.27, 0.31, -0.01], [0.36, -1.57, 0.23], [-0.07, 0.26, -1.79]]}], "infrared_active_frequencies_cm-1": [123, 149, 210, 258, 259, 300, 303, 310, 320, 335, 366, 378, 381, 392, 397, 414, 433, 439, 449, 458, 482, 484, 495, 509, 525, 534, 543, 557, 561, 578, 609, 610, 668, 681, 712, 728, 744, 759, 818, 820, 830, 869, 910, 985], "permittivity_that_each_adds": [1.33, 0.96, 0.19, 0.22, 0.07, 0.01, 0.14, 0.08, 0.0, 0.2, 0.48, 0.02, 0.28, 0.18, 0.26, 0.31, 0.04, 0.18, 0.01, 0.21, 0.47, 0.08, 0.15, 0.01, 0.11, 0.19, 0.24, 0.75, 0.41, 0.01, 0.03, 0.32, 0.02, 0.05, 0.04, 0.02, 0.04, 0.09, 0.04, 0.0, 0.05, 0.0, 0.01, 0.13], "other_optical_frequencies_cm-1": [199, 238, 261, 280, 291, 312, 322, 336, 345, 360, 366, 374, 379, 400, 407, 423, 465, 467, 475, 492, 494, 518, 518, 537, 562, 570, 600, 602, 614, 634, 655, 673, 675, 717, 728, 799, 810, 819, 835, 910, 946, 955], "highest_polar_longitudinal_frequency_cm-1": 1054}, "structure": {"cell": {"a": 7.232, "c": 8.61}, "sites": [["Ca", "1a", 0, 0, 0], ["Al", "6g", 0.0501, 0.2568, 0.3535], ["Al", "6g", 0.0859, 0.4532, 0.8652], ["Si", "2d", "1/3", "2/3", 0.1413], ["Si", "2d", "1/3", "2/3", 0.5535], ["O", "1b", 0, 0, 0.5], ["O", "2d", "1/3", "2/3", 0.7507], ["O", "6g", 0.045, 0.2252, 0.7587], ["O", "6g", 0.1039, 0.4918, 0.2383], ["O", "6g", 0.1551, 0.6984, 0.0008], ["O", "6g", 0.1648, 0.744, 0.5079]], "relaxed_in": "r²SCAN", "starting_structure": "a measured one from the Crystallography Open Database"}, "ground_state": {"method": "r²SCAN", "program": "dft", "energy_above_hull_meV_per_atom": 27, "magnetic_order": "none"}, "notes_on_the_results": {"notes": ["Of the 8.44 that the ions add to the mean permittivity, 1.33 comes from the vibration at 123 cm⁻¹ (kinetic energy 89% Ca), 0.96 from that at 149 cm⁻¹ (90% Ca) and 0.75 from that at 557 cm⁻¹ (68% O and 22% Al). The polar vibrations' mean frequency, weighted by what each adds and taken over inverse squares, is 224 cm⁻¹.", "The lowest optical vibration's kinetic energy is 89% Ca, and the highest one's 61% O and 38% Si.", "The structure's symmetry forbids piezoelectricity."]}, "run_times": {"this_property": ["r²SCAN DFPT Γ-point phonons, permittivity and Born charges with their ground state (44 atoms, 24 k-points, further k-points of its own for the field's response): 73 s on 16 vCPUs (AMD EPYC)."]}}